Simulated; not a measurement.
{"series": "Sb at charge 0 in amorphous films", "what_changes": "the film", "about": "These values are gathered from the members' own records, and the series may have further members that aren't given here. A pair of members is compared in the methods that have both. The methods disagree on it if two put it in opposite orders, each by more than any stated margin, and it's otherwise too close to tell if one is within that margin. Signs are counted likewise. A percentage is null where the mean size is within the margin. Agreement between methods doesn't show that they're right.", "quantities": [{"quantity": "the barrier to moving 10 Å from the lowest site, in eV", "methods_and_checks": ["Plane-wave PAW DFT, at Γ, as means over one to four periodic amorphous cells. The cells were quenched by a learned potential, or built by bond switching with an assumed chemistry and annealed by one, and then relaxed by DFT. r²SCAN found the structures. The other methods are single points at its lowest sites and its one or two highest tops, and may themselves prefer others. DD-PBE0 is PBE0 with 1/ε∞ of exact exchange. The guest is one added atom, and a charge is the whole cell's. The barriers missed their check, as singly charged ions' barriers in SiO₂ and As₂Se₃ were about a quarter too low, and most other films and charges are unchecked. Cells scatter by about 20%, and barriers over 2.8 eV are usually too high, as lower chains are missed."], "members": [{"member": "amorphous GeS₂", "note": "Some have doubts on their state or path.", "r²SCAN": 1.94, "r²SCAN+rVV10": 1.95, "PBEsol": 1.89, "HSE06": 2.07}, {"member": "amorphous SiBCN with 8% H", "note": "Some have doubts on their state or path.", "r²SCAN": 2.63, "r²SCAN+rVV10": 2.6, "HSE06": 2.57, "DD-PBE0": 2.6}, {"member": "amorphous SiOCN with 11% H", "r²SCAN": 2.69, "r²SCAN+rVV10": 2.65, "HSE06": 2.71, "DD-PBE0": 2.82}, {"member": "amorphous SiO₂", "r²SCAN": 1.67, "r²SCAN+rVV10": 1.62, "PBEsol": 1.46, "HSE06": 1.73, "DD-PBE0": 1.73}, {"member": "amorphous SiO₂ of low density", "note": "r²SCAN's cells give 0.81 and 0.66.", "r²SCAN": 0.73, "r²SCAN+rVV10": 0.69, "PBEsol": 0.6, "HSE06": 0.79, "DD-PBE0": 0.75}, {"member": "amorphous SiO₂ of ordinary density, built by bond switching", "note": "Some have doubts on their state or path.", "PBEsol": 1.7, "HSE06": 2.17, "DD-PBE0": 2.24}, {"member": "amorphous SiOₓ with x = 1.5", "note": "Some have doubts on their state or path.", "r²SCAN": 2.14, "PBEsol": 2.01}, {"r²SCAN": 2.17, "PBEsol": 1.83, "DD-PBE0": 2.26}, {"member": "amorphous Si₂N₂O", "note": "Some have doubts on their state or path.", "r²SCAN": 3.88, "r²SCAN+rVV10": 3.9, "HSE06": 3.75, "DD-PBE0": 3.76}, {"member": "amorphous Si₃N₄", "note": "Some have doubts on their state or path.", "r²SCAN": 5.7, "r²SCAN+rVV10": 5.71, "PBEsol": 5.27, "HSE06": 5.64, "DD-PBE0": 5.65}, {"member": "amorphous Si₄O₅N₂", "note": "Some have doubts on their state or path.", "r²SCAN": 4.1, "r²SCAN+rVV10": 4.04, "PBEsol": 3.5, "HSE06": 4.11, "DD-PBE0": 4.28}, {"member": "amorphous silicon oxycarbide with 9% C and no H", "note": "Some have doubts on their state or path.", "r²SCAN": 2.7, "r²SCAN+rVV10": 2.62, "PBEsol": 2.5, "HSE06": 2.8, "DD-PBE0": 2.86}, {"member": "amorphous sp²-bonded BN", "note": "Some have doubts on their state or path.", "r²SCAN+rVV10": 4.48, "PBEsol": 3.8, "HSE06": 4.4, "DD-PBE0": 4.44}, {"member": "borosilicate glass with four B to 15 Si", "note": "Some have doubts on their state or path.", "r²SCAN": 1.91, "PBEsol": 1.56, "HSE06": 2.02}, {"member": "fluorosilicate glass (SiOF) with 7% F", "r²SCAN": 1.9, "HSE06": 1.97, "DD-PBE0": 2.04}, {"member": "hydrogenated amorphous carbon (a-C:H) with 36% H", "note": "Some have doubts on their state or path.", "r²SCAN": 2.77, "r²SCAN+rVV10": 2.75, "PBEsol": 2.48, "HSE06": 2.74, "DD-PBE0": 2.74}, {"member": "hydrogenated amorphous silicon carbide (SiC:H) with 42% H", "note": "Some have doubts on their state or path.", "r²SCAN": 3.04, "r²SCAN+rVV10": 3.03, "PBEsol": 2.67, "HSE06": 3.08, "DD-PBE0": 3.09}, {"member": "hydrogenated amorphous silicon carbonitride (SiCN:H) with 21% H", "note": "Some have doubts on their state or path.", "r²SCAN": 3.66, "r²SCAN+rVV10": 3.62, "PBEsol": 3.32, "HSE06": 3.75, "DD-PBE0": 3.73}, {"member": "hydrogenated amorphous silicon carbonitride (SiCN:H) with 39% H", "note": "Some have doubts on their state or path.", "r²SCAN": 2.65, "r²SCAN+rVV10": 2.62, "PBEsol": 2.5, "HSE06": 2.78, "DD-PBE0": 2.84}, {"member": "hydrogenated amorphous silicon nitride (SiN:H) with 20% H", "note": "Some have doubts on their state or path.", "r²SCAN": 3.91, "r²SCAN+rVV10": 3.88, "PBEsol": 3.36, "HSE06": 3.87, "DD-PBE0": 3.91}, {"member": "organosilicate glass (SiCOH) with CH₂ as a quarter of its bridges", "note": "Some have doubts on their state or path.", "r²SCAN": 2.0, "r²SCAN+rVV10": 1.97, "PBEsol": 1.78, "HSE06": 2.05, "DD-PBE0": 2.17}, {"member": "organosilicate glass (SiCOH) with one methyl group to each Si", "note": "Some have doubts on their state or path.", "r²SCAN+rVV10": 2.05, "PBEsol": 1.94, "DD-PBE0": 2.11}, {"member": "organosilicate glass (SiCOH) with one methyl group to three Si", "r²SCAN": 2.22, "PBEsol": 2.03, "DD-PBE0": 2.3}, {"member": "organosilicate glass (SiCOH) with two methyl groups to three Si", "r²SCAN": 2.07, "r²SCAN+rVV10": 2.04, "PBEsol": 1.88, "DD-PBE0": 2.17}, {"member": "phosphosilicate glass with one P to eight Si", "note": "Some have doubts on their state or path.", "r²SCAN": 2.05, "r²SCAN+rVV10": 2.05, "HSE06": 2.04, "DD-PBE0": 2.16}, {"member": "porous organosilicate glass (SiCOH) with two methyl groups to three Si", "note": "Some have doubts on their state or path.", "r²SCAN": 2.28, "r²SCAN+rVV10": 2.28, "PBEsol": 2.3, "DD-PBE0": 2.33}]}]}